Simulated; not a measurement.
{"formula": "MgNiMoO(PO4)2", "space_group": "Pnma", "property": "orbital make-up of the electronic states", "method": {"name": "r²SCAN+U (U = 2.4 eV on Ni and 2.7 eV on Mo), with Löwdin's projections of the states", "program": "our DFT code", "known_error": "In our tests on eleven compounds of Cr to Ni, VASP's U, which acts on other orbitals than our DFT code's, gave the d states 1 to 9 points more of the valence edge, in one made the lowest empty state another band's, and moved the d states' centre up by up to 0.4 eV and the anion's p down by up to 0.6 in the five where those were compared, while another choice of orbitals often changes a share by 10 to 60% of itself."}, "notes": ["Our DFT code projects the states on free atoms' orbitals, made orthogonal by Löwdin's method, and our own script averages over energy, so counts and shares are approximate.", "A shell's centre is the mean energy of the middle 80% of its filled states, over all its element's atoms, and its marks are the means around their 10% and 90% points. Its count includes its share of the bonds, so a formally empty shell has one too.", "What a shell has below the lowest energy that is counted, as in the 2s bands of N, O and F, is left out, so its count can be short.", "Energies are from the valence-band top, and states are counted down to −12 eV. A shell may have gaps between its marks, so its centre is a mean and needn't be a level. Weight in a distant band can pull a mark far out, and the centre too.", "The U lowers the filled states of the shell that it acts on and raises the empty ones, so these figures depend on its size.", "The shares of the highest filled and the lowest empty state are means over any states that are degenerate with them. Those within 0.3 eV can differ, since a flatter band nearby can outweigh that state.", "The rest of the states lies in shells that aren't named, such as most elements' outer s, or in no orbital, as between the atoms. Most metals' empty p shells aren't projected on, so their neighbours' counts and shares take in part of that weight.", "The remaining notes are on the crystal's structure and ground state.", "The gap in r²SCAN+U may be too narrow, but a U on Mo or W can also open a gap in a crystal that is really a metal.", "r²SCAN+U can choose the wrong magnetic order, or give one to a crystal that really has none."], "caution": "The crystal's structure or ground state is in some doubt; see the notes after the results.", "values": {"filled_shells": {"Ni 3d": {"electrons_per_atom": 8.2, "centre_eV": -3.44, "lower_mark_eV": -6.2, "upper_mark_eV": -1.9}, "Mo 4d": {"electrons_per_atom": 3.7, "centre_eV": -4.13, "lower_mark_eV": -8.1, "upper_mark_eV": -0.4}, "P 3p": {"electrons_per_atom": 1.0, "centre_eV": -7.04, "lower_mark_eV": -8.1, "upper_mark_eV": -4.1}, "O 2p": {"electrons_per_atom": 5.1, "centre_eV": -4.71, "lower_mark_eV": -8.1, "upper_mark_eV": -2.3}}, "shares_within_0.3_eV_of_the_valence_band_top_percent": {"Mo 4d": 50, "O 2p": 45, "Ni 3d": 2, "P 3p": 1, "the rest": 3}, "shares_within_0.3_eV_of_the_conduction_band_bottom_percent": {"Mo 4d": 65, "O 2p": 23, "Ni 3d": 6, "P 3p": 1, "the rest": 5}, "shares_of_the_highest_filled_state_percent": {"Mo 4d": 49, "O 2p": 48, "the rest": 3}, "shares_of_the_lowest_empty_state_percent": {"Mo 4d": 61, "O 2p": 18, "Ni 3d": 15, "P 3p": 1, "the rest": 5}}, "structure": {"cell": {"a": 13.996, "b": 6.416, "c": 7.43}, "sites": [["Mg", "4c", 0.1969, 0.25, 0.0515], ["Ni", "4a", 0, 0, 0], ["Mo", "4c", 0.1185, 0.25, 0.6405], ["P", "4c", 0.3137, 0.25, 0.6315], ["P", "4c", 0.4239, 0.25, 0.15], ["O", "4c", 0.0036, 0.25, 0.4918], ["O", "4c", 0.0698, 0.25, 0.878], ["O", "4c", 0.2377, 0.25, 0.479], ["O", "4c", 0.2484, 0.25, 0.8008], ["O", "4c", 0.4707, 0.25, 0.3352], ["O", "8d", 0.13, 0.5448, 0.1256], ["O", "8d", 0.1436, 0.5659, 0.6242]], "relaxed_in": "r²SCAN+U (U = 2.4 eV on Ni and 2.7 eV on Mo)", "starting_structure": "a calculated one from the Materials Project"}, "ground_state": {"method": "r²SCAN+U", "program": "our DFT code", "energy_above_hull_meV_per_atom": 67, "magnetic_order": "ferrimagnetic"}, "notes_on_the_results": {"notes": ["The remaining notes are on the crystal's structure and ground state.", "The electrons with a U may settle in several states, and this is the lowest that a search found in this cell."]}, "run_times": {"this_property": ["Our DFT code, r²SCAN+U single point with density of states (56 atoms, 48 k-points, 288-point k-mesh for the density of states, spin-polarised): 3.9 min on 16 vCPUs (AMD EPYC)."]}}